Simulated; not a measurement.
{"formula": "TaFePt6", "space_group": "P4/mmm", "property": "Bader charges", "method": {"name": "r²SCAN, with Bader's analysis of the density", "program": "our DFT code", "known_error": "In our tests on over 100 crystals, our DFT code's and VASP's mean charges of an element differed by 0.01 e in the median, and by about 0.3 e at most, in perchlorates, where our DFT code's match a calculation with all the electrons."}, "notes": ["A Bader charge is not an oxidation state: in a salt it's usually smaller, and in an alloy it also counts how the atoms share the space.", "Our own script averages the atoms' charges, and gives any maximum of the density on a bond between two like atoms of a non-metal or metalloid to those atoms.", "Electrons between the atoms, as in an electride, count as an atom's unless the density has a maximum there.", "The values leave out spin–orbit coupling.", "The remaining notes are on the crystal's structure and ground state.", "A non-collinear magnetic order, of which none was calculated, may be lower.", "r²SCAN can give a metal moments that are too large, or that the real one lacks, and can choose the wrong order."], "structure": {"cell": {"a": 5.564, "c": 3.916}, "sites": [["Ta", "1a", 0, 0, 0], ["Fe", "1c", 0.5, 0.5, 0], ["Pt", "2f", 0, 0.5, 0], ["Pt", "4k", 0.2491, 0.2491, 0.5]], "relaxed_in": "r²SCAN", "starting_structure": "a calculated one from the Alexandria database"}, "values": {"mean_charges_e": {"Ta": 1.87, "Fe": 1.01, "Pt": -0.48}, "mean_basin_volumes_Å3": {"Ta": 11.5, "Fe": 9.9, "Pt": 16.6}}, "ground_state": {"method": "r²SCAN", "program": "our DFT code", "energy_above_hull_meV_per_atom": 0, "magnetic_order": "antiferromagnetic"}, "run_times": {"this_property": ["Our DFT code, r²SCAN single point with Bader charges (16 atoms, 8×8×8 k-mesh, spin-polarised): 29 s on 16 vCPUs (AMD EPYC)."]}}